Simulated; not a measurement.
{"formula": "TiFe4Pd", "space_group": "F-43m", "property": "magnetocrystalline anisotropy and orbital moments", "method": {"name": "r²SCAN with spin–orbit coupling, by second variation with a local stand-in for r²SCAN's exchange–correlation kernel in the spins' response", "program": "dft", "known_error": "We haven't tested its orbital moments against measurements."}, "notes": ["Orbital moments are means over a site's atoms, within atomic spheres, in second variation, and positive where parallel to the atom's spin.", "The finest k-mesh has 512 points, with 55 empty bands and a smearing of 0.1 eV.", "The remaining notes are on the crystal's structure and ground state.", "r²SCAN puts the magnetic metals Cr, Fe and Co too low in energy beside many of their compounds, so one that has been made can seem unstable, most of all where that element is among its competing phases.", "r²SCAN can give a metal moments that are too large, or that the real one lacks, and can choose the wrong order."], "values": {"anisotropy_constant_MJ_per_m3": null, "spin_magnetisation_T": 1.37, "orbital_moments_μB": {"spins along a": {"Ti": -0.026, "Fe": 0.042, "Pd": 0.05}}}, "structure": {"cell": {"a": 6.808}, "sites": [["Ti", "4a", 0, 0, 0], ["Fe", "16e", 0.6255, 0.6255, 0.6255], ["Pd", "4c", 0.25, 0.25, 0.25]], "relaxed_in": "r²SCAN", "starting_structure": "a calculated one from the Alexandria database"}, "ground_state": {"method": "r²SCAN", "program": "dft", "energy_above_hull_meV_per_atom": 93, "magnetic_order": "ferrimagnetic"}, "notes_on_the_results": {"notes": ["Spin–orbit coupling is added to the collinear state by second variation. In r²SCAN the spin moments within atomic spheres are Ti −1.08, Fe 2.69, Pd 0.31 μB.", "The crystal and its order are cubic, so to second order in the coupling no direction is favoured. The fourth-order constant that is left isn't calculated. In a metal it is usually some hundredths of a MJ/m³, but can be much more where an atom has a large orbital moment."]}, "run_times": {"this_property": ["r²SCAN single point with force-theorem magnetic anisotropy (6 atoms, 8×8×8 k-mesh, spin-polarised): 22 s on 4 vCPUs (AMD EPYC)."]}}